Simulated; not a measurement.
{"formula": "AgCd2GaS4", "space_group": "Pmn2_1", "property": "relaxed structure and ground state", "method": {"name": "r²SCAN-L", "program": "VASP 6.6.1", "in_general": "The crystal is relaxed with density functional theory in VASP, a plane-wave PAW code, using r²SCAN-L, a meta-GGA functional that takes the density's Laplacian in place of the orbitals' kinetic energy, with spin. DFT starts from a learned potential's guess (PET-MAD or PET-OMat) where that lies near the starting structure, and from the starting structure too where the guess goes far. A few collinear magnetic orders are tried wherever a moment survives, and the relaxation keeps the starting symmetry unless such an order lowers it. All this is at 0 K, for perfectly ordered crystals, without zero-point energy, spin–orbit coupling, a Hubbard U or long-range dispersion forces. VASP gives the energies, forces and stresses, and our own optimiser moves the atoms and the cell, with the stress corrected for the finite cutoff. With moments it converges badly in VASP at these settings. In our tests on 16 small magnets a tenth of its runs failed, and only four crystals had a result after four or more hours on 16 CPUs. Four elements that it doesn't take here converged in it to energies that seem too low by over 0.1 eV per atom, and a compound could do the same.", "caveats": ["In our tests this functional took one or more elements, which it isn't run on, to energies that seem too low by over 0.1 eV per atom. A compound could do the same."]}, "structure": {"cell": {"a": 8.214, "b": 6.935, "c": 6.648}, "sites": [["Ag", "2a", 0, 0.16, 0], ["Cd", "4b", 0.2469, 0.3231, 0.4952], ["Ga", "2a", 0, 0.8217, 0.4994], ["S", "2a", 0, 0.1332, 0.6132], ["S", "2a", 0, 0.8185, 0.1555], ["S", "4b", 0.2318, 0.6743, 0.612]], "relaxed_in": "r²SCAN-L", "starting_structure": "a measured one from the Crystallography Open Database", "before_relaxation": {"space_group": "Pmn2_1", "cell": {"a": 8.139, "b": 6.939, "c": 6.601}, "sites": [["Ag", "2a", 0, 0.161, 0], ["Cd", "4b", 0.2477, 0.3264, 0.4972], ["Ga", "2a", 0, 0.8257, 0.5002], ["S", "2a", 0, 0.1394, 0.6132], ["S", "2a", 0, 0.8222, 0.1461], ["S", "4b", 0.2357, 0.6725, 0.6132]]}}, "values": {"volume_Å3_per_atom": 23.67, "density_g_per_cm3": 4.65, "formation_energy_eV_per_atom": -0.694, "band_gap_eV": 1.36, "least_direct_gap_eV": 1.36, "magnetic_order": "none"}, "measured": ["Measured at an unlisted temperature: a = 8.139 Å, b = 6.939 Å and c = 6.601 Å (Pervukhina et al., Acta Crystallographica E, 2005; COD 2205826). The relaxed volume is 1.6% larger. In the measured cell, the relaxed fractional coordinates put every atom within 0.07 Å of its measured place."], "notes_on_the_results": {"notes": ["Relaxed AgCd₂GaS₄: space group Pmn2_1, 16 atoms in the primitive cell, 23.67 Å³ per atom, 4.65 g/cm³", "Neighbours: Ag has 4 S (2 at 2.58 and 2 at 2.59 Å) [AgS₄ tetrahedron, angles 107 to 116°]. Cd has 4 S at 2.53 to 2.56 Å [CdS₄ tetrahedron]. Ga has 4 S at 2.29 Å [GaS₄ tetrahedron]. S1 has 1 Ga at 2.29 Å, 2 Cd at 2.54 Å and 1 Ag at 2.58 Å. S2 has 1 Ga at 2.29 Å, 2 Cd at 2.53 Å and 1 Ag at 2.58 Å. S3 has 1 Ga at 2.29 Å, 2 Cd at 2.55 and 2.56 Å and 1 Ag at 2.59 Å. The shortest Ag–Cd distance is 3.94 Å.", "Formation energy: −0.694 eV per atom, from fcc Ag (space group Fm-3m), hcp Cd (space group P6_3/mmc), α-Ga (space group Cmce) and orthorhombic S₈ (space group Fddd).", "Magnetism: no moments survive from a start with parallel spins.", "Band gap (r²SCAN-L): 1.36 eV, direct, at Γ."]}, "run_times": {"this_calculation": ["VASP, r²SCAN-L single point (16 atoms, 3×3×3 k-mesh, spin-polarised, light settings): 10 min on 4 vCPUs (AMD EPYC).", "VASP, r²SCAN-L single point (16 atoms, 54 k-points): 5.4 min on 16 vCPUs (AMD EPYC).", "The learned potential PET-OMat, finite-difference Hessian to precondition DFT's relaxation (16 atoms): 9 s on 4 vCPUs (AMD EPYC).", "VASP, r²SCAN-L relaxation (16 atoms, 3×3×3 k-mesh, 3 steps): 6.8 min on 16 vCPUs (AMD EPYC).", "VASP, r²SCAN-L single point with band energies (16 atoms, 36 k-points, bands at 70 k-points): 7.7 min on 16 vCPUs (AMD EPYC).", "Together these used 6.0 vCPU-hours."]}}